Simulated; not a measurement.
{"defect": "H in place of O", "place": "1.9 Å from the electrode's outer plane at interface 1", "stack": "amorphous HfO₂ between Pt(111) electrodes", "series": ["H in place of O, in a stack of amorphous HfO₂ between Pt(111) electrodes, by its depth", "Impurities in place of O at interface 1, in a stack of amorphous HfO₂ between Pt(111) electrodes, by the element", "H in place of O at the interface, for amorphous HfO₂ between electrodes, by the electrode"], "model": "The clean cell has 213 atoms and an area of 101 Å², with sides of 10.0 and 10.0 Å. It repeats the electrode and the oxide with no vacuum, so it's a shorted capacitor with two interfaces, whose outer planes of metal are 19.1 Å apart. The electrode is 5 atomic planes of fcc Pt(111). It has r²SCAN's lattice. The oxide has its exact formula, with no further oxygen for the electrode. So thin a glass lies partly in layers along the electrodes. The learned potential PET-MAD melted the oxide and cooled it over 19 ps to its bulk's density, with springs that kept the electrode whole and the layers from mixing. r²SCAN took the lowest of 3 such stacks, tried 28 local disturbances on it (none of the last round lowered it by over 0.06 eV), and relaxed its atoms and period. It is one model, and a real interface has many structures. A barrier comes from a straight line through the oxide's inner potentials, extended towards the metal, though in a glass they can bend. ", "method": "Plane-wave PAW DFT, with waves that fade out about a cutoff of 510 eV and end at 561, a shifted 2×2×1 k-mesh and 0.2 eV of Gaussian smearing, extrapolated to none. The meta-GGA r²SCAN relaxed all the atoms. The screened hybrid HSE06, the meta-GGA LAK and the GGA PBEsol are single points on its structures. Each functional's last run had a search for lower electronic states, and a free spin unless a note says otherwise. A hybrid gives the oxide the widest gap of these, and is the least suited to the metal. The learned potential PET-MAD relaxed 26 starts at this site. r²SCAN relaxed 3 of the resulting forms. Before r²SCAN's lowest form was chosen, another learned potential relaxed 64 distortions of the best so far, and r²SCAN relaxed 3 of the new forms that it gave. The lattice is the clean stack's. Every formation energy includes r²SCAN's step to a 4×4×1 mesh, which is −0.04 eV. The oxide's band edges are its bulk's in the same functional, lined up by the potential at its inner atoms. A glass's lie in the tails of its bands. The cell is neutral, so any charge on the defect comes from the electrodes, whose Fermi level sets it. Every value is for this cell's 9.9 × 10¹³ defects per cm², with no correction to a lone defect. Inside the oxide that density favours smaller charges, lowers a positive defect's levels and raises a negative one's. No value has vibrations or temperature.", "known_errors": "Against 10 measured barriers for electrons, in stacks with stoichiometric interfaces, HSE06 was 1.34 eV off on average (42% of their size), mostly too low. That failed our check, as it did no better between like cases than predicting no change. Against 8 measured barriers for electrons, in stacks with oxidised interfaces, HSE06 was 0.80 eV off on average (25% of their size), mostly too low. That failed our check, as it did no better between like cases than predicting no change. A defect's shift of the barrier had the measured sign in 9 of 9 cases in HSE06, as a median over sites, though 7 of those medians were under 0.1 eV. No formation energy or size of a shift was checked. Where this model's barriers differ from a real gate's, a defect inside the oxide can take another charge there, and its energy differs by about its charge times that. In r²SCAN, doubling the cell's area (at one k-point) lowered the formation energies of charged defects inside the oxide by 0.07 to 0.21 eV in HfO₂ (four cases, averaging 3.5% of their mean size) and by 0.4 to 0.5 eV in SiO₂ (three, 23%). It moved two in amorphous Al₂O₃ by −0.1 and +0.7 eV, the second of which had rebuilt the small cell's glass, and two at an interface by up to 0.06 eV. A harder search, from other random starts, agreed within 0.02 eV in 22 of 23 sampled cases, and lowered one O vacancy in a glass by 1.4 eV (23%). Both used only PET-MAD. Further starts from another learned potential lowered 5 of 50 cases by over 0.1 eV, by a median of 0.4 eV (19%) and up to 4.8, and the method says whether this case had those. No search annealed, so a lower form can still be missed, above all in a glass.", "notes": ["In r²SCAN the bonding also changed over 5 Å from the defect (Hf179–O192, O202–Hf205 and Hf132–O202), which is particular to this model, and the bands' shifts include that dipole. Atoms there moved by up to 0.8 Å, so in another cell the energy could differ by half an eV or more.", "The defect's forces on r²SCAN's structure reach 0.6 eV/Å in PBEsol, so a relaxation of its own would lower that energy.", "With a free spin HSE06 makes a false magnet of this electrode (0.46 μB on its average atom), so its values here have no spin.", "With a free spin LAK makes a false magnet of this electrode (0.43 μB on its average atom), so its values here have no spin."], "conventions": "A formation energy exchanges atoms with H₂ molecules and O₂ molecules. Edges and peaks count from the Fermi level, and the near atoms' places from the defect, with z rising through the oxide from interface 1 to 2. The barrier runs from the Fermi level to the oxide's conduction edge. The bands' shift fades towards a far electrode because the two are shorted. The barrier's shift follows that of the bands back to the nearer interface, and a positive one raises the electrode's effective work function. A peak is one in the density of Kohn–Sham states on the oxide's atoms near the defect, between −5 and +2.8 eV, and isn't a charge transition level. An orbital of both spins that lay wholly on those atoms would count as two states.", "the_site_in_the_clean_stack_in_r²SCAN": [{"atom": "O115", "bonds_angstrom": ["Hf 2.00", "Hf 2.04", "Pt 2.08"], "bader_charge": -1.2}], "electron_barrier_of_the_clean_interface_eV": {"HSE06": 3.23, "LAK": 2.77, "r²SCAN": 2.7, "PBEsol": 2.36}, "agreement_of_the_functionals": {"formation_energy": "the same sign in all, with a spread of 0.40 eV, or 25% of its mean size", "shift_of_the_barrier": "the same sign in all, with a spread of 0.05 eV, or 22% of its mean size"}, "relaxed_structure": {"r²SCAN": {"bonds_angstrom": {"H214": {"O127": 0.99}}, "new_bonds_between_host_atoms_angstrom": {"O78–Hf200": 2.46, "O113–Hf168": 2.11, "Hf179–O192": 2.54, "O202–Hf205": 2.27}, "broken_bonds_angstrom": {"Pt65–O159": 3.06, "Pt66–Hf168": 3.77, "Pt73–O86": 2.76, "O101–Hf200": 3.31, "Hf132–O202": 3.26, "Hf168–O213": 2.95}, "largest_move_of_a_host_atom_angstrom": {"within 5 Å": 0.91, "beyond": 0.82}, "near_atoms_angstrom": {"H214": [0.0, 0.0, 0.0], "O127": [0.04, -0.4, 0.9], "Pt66": [0.57, -0.33, -2.04], "O161": [2.06, 1.19, 1.06], "Hf204": [0.28, 1.59, 2.06], "Hf168": [-1.11, -2.3, 0.7], "O174": [-1.35, 2.23, 0.88], "Pt62": [-2.15, -0.98, -1.63], "Pt63": [-1.34, 1.65, -1.96], "Hf79": [2.65, -0.87, 1.01], "Pt67": [1.33, 2.32, -2.0], "O213": [1.76, -2.66, 1.3], "O142": [-0.66, -2.1, 2.69], "Pt65": [-0.2, -2.96, -2.01], "O144": [-0.82, 0.46, 3.49], "Pt70": [3.25, 0.32, -1.71], "Pt69": [2.46, -2.29, -1.93]}}}, "other_minima_without_the_electronic_search": {"r²SCAN": [{"eV_higher": 0.15, "bonded_to": "two Pt"}, {"eV_higher": 0.2, "bonded_to": "one Pt"}, {"eV_higher": 0.29, "bonded_to": "one O"}, {"eV_higher": 0.83, "bonded_to": "two Hf and one Pt"}]}, "electrons": {"HSE06": {"oxide_edges_nearest_the_defect_in_the_clean_stack_eV": {"valence": -2.33, "conduction": 3.23}, "those_edges_as_the_layer_of_defects_shifts_them_eV": {"valence": -2.54, "conduction": 3.02}, "peaks_that_it_adds_in_that_gap": "none found", "bader_electrons_gained_by_the_electrode": 1.41, "bader_charges": {"H214": 0.55, "O127": -1.33}, "their_changes_from_the_clean_stack": {"O127": 0.0}, "shift_of_the_oxide's_bands_eV_by_distance_from_that_interface": {"4 Å": -0.2, "7 Å": -0.2, "10 Å": -0.1, "13 Å": -0.08, "15 Å": -0.05}}, "LAK": {"oxide_edges_nearest_the_defect_in_the_clean_stack_eV": {"valence": -1.82, "conduction": 2.77}, "those_edges_as_the_layer_of_defects_shifts_them_eV": {"valence": -2.01, "conduction": 2.57}, "peaks_that_it_adds_in_that_gap": "none found", "bader_electrons_gained_by_the_electrode": 1.47, "bader_charges": {"H214": 0.53, "O127": -1.32}, "their_changes_from_the_clean_stack": {"O127": 0.02}, "shift_of_the_oxide's_bands_eV_by_distance_from_that_interface": {"4 Å": -0.2, "7 Å": -0.2, "10 Å": -0.1, "13 Å": -0.07, "15 Å": -0.04}}, "r²SCAN": {"oxide_edges_nearest_the_defect_in_the_clean_stack_eV": {"valence": -1.75, "conduction": 2.7}, "those_edges_as_the_layer_of_defects_shifts_them_eV": {"valence": -1.93, "conduction": 2.51}, "peaks_that_it_adds_in_that_gap": "none found", "bader_electrons_gained_by_the_electrode": 1.4, "bader_charges": {"H214": 0.54, "O127": -1.31}, "their_changes_from_the_clean_stack": {"O127": -0.01}, "spin_on_the_near_atoms_muB": 0.0, "shift_of_the_oxide's_bands_eV_by_distance_from_that_interface": {"4 Å": -0.18, "7 Å": -0.19, "10 Å": -0.09, "13 Å": -0.07, "15 Å": -0.04}}, "PBEsol": {"oxide_edges_nearest_the_defect_in_the_clean_stack_eV": {"valence": -1.53, "conduction": 2.36}, "those_edges_as_the_layer_of_defects_shifts_them_eV": {"valence": -1.69, "conduction": 2.2}, "peaks_that_it_adds_in_that_gap": "none found", "bader_electrons_gained_by_the_electrode": 1.3, "bader_charges": {"H214": 0.54, "O127": -1.27}, "their_changes_from_the_clean_stack": {"O127": -0.03}, "spin_on_the_near_atoms_muB": 0.0, "shift_of_the_oxide's_bands_eV_by_distance_from_that_interface": {"4 Å": -0.16, "7 Å": -0.17, "10 Å": -0.07, "13 Å": -0.05, "15 Å": -0.03}}}, "run_times": ["search of the defect's forms with the learned potential PET-MAD (213 atoms): 347 s on 16 vCPUs (AMD EPYC).", "relaxation with r²SCAN, 8 runs (213 atoms): 173 to 1,364 s each on 16 vCPUs (AMD EPYC, AMD EPYC 9755, Intel Xeon).", "single point with r²SCAN, 4 runs (213 atoms): 204 to 1,733 s each on 32 vCPUs (AMD EPYC, AMD EPYC 9755).", "relaxations with a learned potential, and not DFT (213 atoms): 15 s on one shared H100.", "single point with HSE06, 2 runs (213 atoms): 77 to 437 s each on one H200.", "single point with HSE06 (213 atoms): 76 s on one H100.", "single point with LAK (213 atoms): 2,250 s on 32 vCPUs (AMD EPYC).", "single point with LAK, 2 runs (213 atoms): 518 to 1,067 s each on 16 vCPUs (AMD EPYC, Intel Xeon Platinum 8488C).", "single point with PBEsol, 2 runs (213 atoms): 351 to 1,250 s each on 32 vCPUs (AMD EPYC, AMD EPYC 9755)."]}